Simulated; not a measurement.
{"formula": "La2Ir3AgAs4", "space_group": "P-4m2", "property": "electric field gradients and quadrupole couplings", "method": {"name": "r²SCAN", "program": "dft", "known_error": "These runs use the DFT code's usual PAW data, as the ground state did."}, "notes": ["The gradients are for atoms at rest. Vzz is the tensor's principal value of largest size. A coupling is the size of eQVzz/h, for the isotope's tabulated quadrupole moment Q (Stone, IAEA, INDC(NDS)-0833, 2021). A site's number counts its element's sites in the structure's order.", "Spin–orbit coupling is left out, which can move the gradients at and beside Ir. In our tests it moved some heavy elements' by next to nothing, and Bi's in Bi₂Se₃ by over half.", "The gradients are those of the magnetic state, whose order, uneven filling of the orbitals or slight distortion can give a site a gradient or an asymmetry that the structure's symmetry forbids. Where it makes a site's atoms differ, the largest is given. An NQR line leaves out the hyperfine field of that order, which would split it."], "caution": "Some of these results are doubtful; see the notes after them.", "structure": {"cell": {"a": 4.419, "c": 9.92}, "sites": [["La", "2g", 0, 0.5, 0.256], ["Ir", "1a", 0, 0, 0], ["Ir", "2g", 0, 0.5, 0.6106], ["Ag", "1b", 0.5, 0.5, 0], ["As", "1c", 0.5, 0.5, 0.5], ["As", "1d", 0, 0, 0.5], ["As", "2g", 0, 0.5, 0.8588]], "relaxed_in": "r²SCAN", "starting_structure": "a calculated one from the Alexandria database"}, "values": {"sites": {"La": {"Vzz_1e21_V_per_m2": 2.84, "asymmetry": 0.17, "isotope": "139La", "quadrupole_coupling_size_MHz": 14.2, "highest_NQR_line_MHz": 3.03}, "Ir1": {"Vzz_1e21_V_per_m2": -15.0, "asymmetry": 0.0, "Vzz_axis": "along c", "isotope": "191Ir", "quadrupole_coupling_size_MHz": 296, "highest_NQR_line_MHz": 148}, "Ir2": {"Vzz_1e21_V_per_m2": -8.78, "asymmetry": 0.21, "Vzz_axis": "along c (towards a neighbouring As)", "isotope": "191Ir", "quadrupole_coupling_size_MHz": 173, "highest_NQR_line_MHz": 87.3}, "Ag": {"Vzz_1e21_V_per_m2": 1.54, "asymmetry": 0.0}, "As1": {"Vzz_1e21_V_per_m2": -4.66, "asymmetry": 0.0, "isotope": "75As", "quadrupole_coupling_size_MHz": 35.0, "highest_NQR_line_MHz": 17.5}, "As2": {"Vzz_1e21_V_per_m2": -5.51, "asymmetry": 0.0, "isotope": "75As", "quadrupole_coupling_size_MHz": 41.4, "highest_NQR_line_MHz": 20.7}, "As3": {"Vzz_1e21_V_per_m2": 1.02, "asymmetry": 0.09, "isotope": "75As", "quadrupole_coupling_size_MHz": 7.67, "highest_NQR_line_MHz": 3.84}}}, "ground_state": {"method": "r²SCAN", "program": "dft", "energy_above_hull_meV_per_atom": 78, "magnetic_order": "antiferromagnetic", "kind_of_order_is_decided_in_this_method": false}, "notes_on_the_results": {"notes": ["At Ir1, a coarser mesh of k-points changes the gradient by 7%.", "At Ir2, a coarser mesh of k-points changes the gradient by 7%.", "By Löwdin's projections in the DFT code, Ir1's d orbitals hold 8.19 electrons, and dxy + dx²−y² − (dxz + dyz)/2 − dz² is −0.04, with z along the axis of Vzz; Ir2's d orbitals hold 8.07 electrons, and dxy + dx²−y² − (dxz + dyz)/2 − dz² is −0.14, with z along the axis of Vzz. These counts move charge from anions to cations, so they compare only between sites with like neighbours, and to about 0.03 electron. A positive imbalance makes Vzz more positive, but uneven p orbitals, which aren't counted, often outweigh it.", "The gradient at Ir1 and Ir2 is less sure than the known error says.", "At La, Ag, As1, As2 and As3, a coarser mesh of k-points may change the gradient by up to a quarter, or by 0.04 × 10²¹ V/m² where it is small.", "The remaining notes are on the crystal's structure and ground state.", "The magnetic order is undecided, since the lowest states are too close to rank with confidence. Only some starts reach its moments, and DFT often gives such a metal moments that the real one lacks, so this one's may not be real."]}, "run_times": {"this_property": ["r²SCAN single point with electric field gradients (20 atoms, 484 k-points, spin-polarised): 5.1 min on 16 vCPUs (Intel Xeon).", "r²SCAN single point with electric field gradients on a coarser k-mesh as a check (20 atoms, 256 k-points, spin-polarised): 84 s on 16 vCPUs (Intel Xeon).", "r²SCAN single point (20 atoms, 256 k-points, spin-polarised): 88 s on 16 vCPUs (AMD EPYC).", "Together these used 2.1 vCPU-hours."]}}